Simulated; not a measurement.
{"step": "Ti(CH3CH(CH3)O)* → Ti(CH3C(CH3)O)* + H*", "face": "C54-TiSi₂(131)", "about": "Part of a network of reactions for the thermal atomic layer deposition of TiSi2 on itself. The slab was cut from the crystal at rev-vdW-DF2's lattice (a = 4.805, b = 8.267, c = 8.541 Å), and is 7.5 Å thick, with its lowest 50% of atoms held and Si and Ti outermost. In rev-vdW-DF2 its surface energy is 10% above that of the lowest face that was tried, (111), at chemical potentials midway between those of the film's equilibria with its two neighbouring solids. In rev-vdW-DF2's tests of this slab with Cl, CO and an adatom, a finer k-mesh than the energies' moved an energy of adsorption by up to 0.01 eV (0.8%), a wider cell (where the site was the same) by 0.008 eV (0.5%), and more held layers by 0.01 eV (0.7%), where the percentages are of those energies' mean size. By rev-vdW-DF2's static energies this ending would take up more Si even at the film's Si-poor limit, so a lone fragment here binds to a face that would probably be partly covered. The film is taken to be this form of the crystal, though it may grow in another, or be amorphous.", "method": "Plane-wave PAW DFT in our DFT code. rev-vdW-DF2 made the structures and vibrations, from starts that learned potentials proposed, and r²SCAN+rVV10, optB88-vdW and RPBE are single points on those structures. optB88-vdW is close kin to rev-vdW-DF2, so their agreement shows little, and RPBE has no dispersion, so it binds large fragments too weakly. A star marks what is adsorbed. Each fragment is alone in its cell on a clean face, where a film that grows is crowded and rough. Energies are electronic, with no zero-point energy unless they say so. The slab is Ti24Si48, with its lowest 36 atoms held, in a cell of 1.11 nm² by 25 Å, with a dipole correction. Its k-mesh is 2×2 shifted for structures and 3×3 shifted for energies, which are extrapolated from a Gaussian smearing of 0.2 eV. Each energy had a search for lower electronic states. rev-vdW-DF2's also tested for a magnet, and the other methods have spin only where it found one. Wavenumbers are with the slab held still, so by the reduced mass the stretch of a bond to one of its atoms is too low, by up to about half where that atom is much the lighter. Reactants and products are each at their lowest found, and apart, from runs that aren't among those timed here. Atoms count as bonded within 1.22 times the sum of their covalent radii plus 0.1 Å, and hollows of different stacking aren't told apart.", "search": "The learned potential PET-MAD began 18 scans and 40 guesses with the bonds half made, and refined the lowest, which it also tried at 24 other places. Another learned potential climbed from 32 copies of the lowest tops. DFT tried 4 of the lowest paths, and a lower one may exist. Moves between sites and conformers are taken to be faster than the step. One calculator jumped between all these structures, which is the likely cause of any warning on its trajectory's energy.", "known_errors": ["Against 15 barriers of small molecules on Ru, Rh, Ir and NiAl, derived from measurements (three are those of functionals that match molecular beams, one of them RPBE), the mean absolute error was 0.41 eV (46% of the mean size) in rev-vdW-DF2, 0.50 (55%) in r²SCAN+rVV10, 0.35 (39%) in optB88-vdW and 0.16 (18%) in RPBE. On average rev-vdW-DF2 put the 7 from the gas 0.56 eV (77%) too low, the 5 splittings on the surface 0.29 eV (31%) too low and the 3 recombinations 0.28 eV (22%) too high. In rev-vdW-DF2, 29 differences between them of over 0.2 eV (0.87 on average) were 58% off, and 86% had the right sign. So rev-vdW-DF2 missed our pass mark (0.2 eV and 25%, with differences under 50% off and 85% right in sign). RPBE met it. Trends between faces are barely tested. No measured case had a halogen, a precursor or a large ligand, or was on Mo or a silicide.", "In all 26 whole reactions that were checked against tabulated enthalpies (of metal halides, carbonyls and RuO₄), all four methods put the way from the gaseous precursor to the film too far uphill, by a mean 1.6 to 1.9 eV a molecule (47% to 57% of the mean size). Their spread doesn't show this error, and how it's shared among the steps is unknown.", "A random 162 steps were searched again on PET-MAD alone, about three times as hard and from another seed. In rev-vdW-DF2 its top was over 0.1 eV lower (about 14% of a typical barrier) in 24, and that much higher in 11. Only 10 of the lower ones were converged saddles that lead to the products, and those were at most 0.5 eV lower.", "As a test of the program alone, VASP made r²SCAN+rVV10 single points on the same structures for 1099 steps of smaller fragments without spin. Its barriers differed from our DFT code's by a mean 0.004 eV (0.6% of their mean size), and by at most 0.03."], "outcome": "The top is a saddle that was converged on DFT's forces, with a negative curvature along its mode. DFT relaxations from its two sides gave the structures before and after it. Those could stop at 0.05 eV/Å, so either may be a shelf and no true minimum.", "top_above_the_reactants_eV": {"rev-vdW-DF2": 0.97, "r²SCAN+rVV10": 1.01, "optB88-vdW": 1.01, "RPBE": 1.22, "range": "0.25 eV, 24% of their mean size (0.04 eV without RPBE)"}, "reaction_energy_eV": {"rev-vdW-DF2": 0.39, "r²SCAN+rVV10": 0.37, "optB88-vdW": 0.39, "RPBE": 0.37, "range": "0.02 eV, 5% of their mean size (0.02 eV without RPBE)", "signs": "agree"}, "rates": {"about": "By transition-state theory, at kT/h over the highest in free energy of the top and the two sides, with no tunnelling, diffusion or count of equivalent paths. Where two fragments meet, a constant is per site, and is to be multiplied by both coverages. The adsorbate's atoms vibrate harmonically on a rigid slab, with imaginary modes and those under 50 cm⁻¹ raised to that, which understates the entropy of what is loosely bound.", "°C": [200, 300, 400], "forward": {"rev-vdW-DF2_zero_point_change_to_the_top_eV": -0.2, "rev-vdW-DF2_prefactor_over_the_top_at_300_°C_per_s": "2.7e+12", "log10_rate_constant_per_s": {"rev-vdW-DF2": [4.1, 5.6, 6.7], "r²SCAN+rVV10": [3.7, 5.3, 6.4], "optB88-vdW": [3.7, 5.3, 6.4], "RPBE": [1.4, 3.4, 4.8], "range": [2.7, 2.2, 1.9], "range_without_RPBE": [0.4, 0.3, 0.3]}}, "backward": {"rev-vdW-DF2_zero_point_change_to_the_top_eV": -0.03, "rev-vdW-DF2_prefactor_over_the_top_at_300_°C_per_s": "4.1e+12", "log10_rate_constant_per_s": {"rev-vdW-DF2": [6.7, 7.7, 8.5], "r²SCAN+rVV10": [6.0, 7.2, 8.1], "optB88-vdW": [6.3, 7.4, 8.2], "RPBE": [3.8, 5.4, 6.5], "range": [2.9, 2.3, 2.0], "range_without_RPBE": [0.7, 0.5, 0.4]}}}, "in_rev-vdW-DF2": {"apart": {"Ti(CH3CH(CH3)O)*": "Ti to 4 Si and 2 Ti; O to 1 Ti", "Ti(CH3C(CH3)O)*": "Ti to 3 Si and 2 Ti; O to 1 Ti", "H*": "H to 2 Ti"}, "along_the_path": {"before": {"eV_against_the_top_on_the_structures_mesh": -0.88, "parting_C6–H7_Å": 1.11, "bonded": "Ti to 3 Si and 2 Ti; O to 1 Ti"}, "top": {"eV_against_the_top_on_the_structures_mesh": 0.0, "parting_C6–H7_Å": 1.88, "bonded": "Ti to 3 Si and 2 Ti; C to 1 Ti; H to 1 Si and 1 Ti; O to 1 Ti"}, "after": {"eV_against_the_top_on_the_structures_mesh": -0.11, "parting_C6–H7_Å": 2.41, "bonded": "Ti to 3 Si and 2 Ti; C to 1 Ti; H to 1 Si and 2 Ti; O to 1 Ti"}}, "at_the_top": {"bonds_to_the_slab_Å": {"Ti1–Si(s)": [2.48, 2.54, 2.55], "Ti1–Ti(s)": [2.76, 3.04], "C6–Ti(s)": [2.33], "H7–Ti(s)": [1.81], "H7–Si(s)": [1.87], "O12–Ti(s)": [2.11]}, "own_bonds_Å": {"C2–C6": 1.51, "C6–C8": 1.51, "Ti1–O12": 1.92, "C6–O12": 1.37}, "bader_charge_e": 0.07, "bader_charges_e": {"Ti1": 1.15, "C2": 0.02, "C6": 0.4, "C8": 0.02, "O12": -1.21}, "work_function_eV": {"clean": 4.38, "with_it": 3.81}, "d_band_centre_of_the_bonded_atoms_when_clean_eV": 0.95, "moment_of_the_cell_μB": 0.76, "largest_move_of_a_slab_atom_Å": 0.31, "wavenumbers_cm-1": "596i 62 105 120 161 172 189 207 217 229 303 351 428 443 513 568 801 915 957 981 1055 1181 1206 1345 1356 1404 1411 1429 1429 1480 2899 2908 2970 2983 3018 3022", "structure_Å": "Ti1 0.00 0.00 1.35; C2 -0.43 -3.81 3.04; H3 -0.87 -4.82 3.00; H4 0.56 -3.85 2.56; H5 -0.30 -3.52 4.10; C6 -1.34 -2.81 2.36; H7 -1.55 -3.83 0.79; C8 -2.72 -2.74 2.96; H9 -3.29 -3.64 2.72; H10 -3.28 -1.87 2.58; H11 -2.65 -2.67 4.06; O12 -0.74 -1.60 2.11; Si(s) 1.06 -0.98 -0.67; Si(s) -1.78 0.33 -0.45; Si(s) 0.00 2.28 0.23; Ti(s) 2.49 1.05 -0.04; Ti(s) -1.12 -2.20 0.12; Si(s) -2.72 -4.16 -0.62"}}, "run_times": ["a search for a fragment's poses with the learned potential PET-MAD (84 atoms): 1,072 s on 16 vCPUs (Intel Xeon).", "a search for a step's saddles with the learned potential PET-MAD (84 atoms): 1,828 s on 16 vCPUs (Intel Xeon).", "rev-vdW-DF2 search for a saddle and its ends in our DFT code, with the learned potential PET-MAD choosing the steps, 2 runs (84 atoms): 766 to 835 s each on 16 vCPUs (AMD EPYC).", "rev-vdW-DF2 relaxation of a slab in our DFT code (72 atoms): 31 s on 16 vCPUs (AMD EPYC).", "rev-vdW-DF2 single point on a slab in our DFT code, with a search for lower electronic states, 3 runs (72 to 84 atoms): 14 to 772 s each on 16 vCPUs (AMD EPYC, Intel Xeon).", "r²SCAN+rVV10 single point on a slab in our DFT code, with a search for lower electronic states, 2 runs (72 to 84 atoms): 104 to 358 s each on 16 vCPUs (AMD EPYC).", "optB88-vdW single point on a slab in our DFT code, with a search for lower electronic states, 2 runs (72 to 84 atoms): 31 to 371 s each on 16 vCPUs (AMD EPYC, Intel Xeon).", "RPBE single point on a slab in our DFT code, with a search for lower electronic states, 2 runs (72 to 84 atoms): 40 to 166 s each on 16 vCPUs (AMD EPYC, Intel Xeon).", "searches for saddles and their ends with a learned potential, and not DFT (84 atoms): 36 s on one shared H100.", "rev-vdW-DF2 force constants of an adsorbate by finite differences in our DFT code, 2 runs (84 atoms): 683 to 2,061 s each on 16 vCPUs (AMD EPYC, Intel Xeon)."]}